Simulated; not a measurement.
{"material": "amorphous As₄₉Se₅₁", "nominal_atomic_percent": {"As": 49.0, "Se": 51.0}, "how_its_cells_were_made": "A learned potential (a NEP) cooled 6 melts of about 100 atoms (starting temperature 1200 K) at 0.7 K/ps, under 0.3 GPa, and another, PET-MAD, annealed them. VASP, in r²SCAN+rVV10 without spin, then relaxed each glass's atoms and volume at 0 K. The melts were cooled under a load, which was chosen to bring six trial glasses near their measured densities. So fast a quench leaves more disorder than a real glass has, and the composition may really crystallise or unmix.", "cell": "Number 3 of 6. One cell's values scatter about the glass's.", "atoms_in_the_cell": {"As": 48, "Se": 50}, "structure": {"method": "A learned potential's quench, last relaxed in r²SCAN+rVV10 by our DFT code.", "cubic_cell_side_angstrom": 14.058, "positions_angstrom": {"As": [[0.92, 2.6, 5.96], [4.19, 9.47, 12.72], [3.35, 8.77, 3.71], [12.44, 10.56, 5.82], [11.07, 12.51, 0.76], [9.2, 11.72, 11.75], [13.62, 4.91, 1.28], [0.9, 8.14, 12.62], [11.92, 7.45, 5.27], [5.27, 2.55, 7.05], [1.99, 7.55, 0.76], [5.13, 1.1, 10.61], [9.07, 1.33, 10.77], [4.76, 10.45, 8.11], [13.69, 13.12, 3.43], [1.89, 9.2, 7.21], [6.46, 10.95, 9.84], [6.11, 10.74, 4.52], [12.38, 3.19, 3.76], [7.86, 0.07, 7.89], [7.1, 7.88, 12.16], [2.07, 9.82, 1.8], [4.02, 5.86, 5.74], [0.7, 4.49, 12.16], [6.2, 2.68, 1.28], [5.98, 6.05, 10.87], [6.61, 9.56, 6.68], [9.17, 6.41, 12.15], [14.01, 5.95, 8.24], [2.32, 0.75, 8.45], [11.54, 13.81, 4.58], [11.27, 11.14, 10.47], [8.56, 12.87, 5.91], [4.33, 13.87, 2.02], [10.31, 5.23, 7.09], [6.18, 5.62, 2.84], [8.2, 8.08, 1.25], [13.32, 0.31, 10.31], [12.29, 8.89, 12.81], [2.22, 13.79, 12.71], [12.63, 11.24, 2.21], [9.58, 1.41, 1.2], [9.92, 10.56, 13.82], [7.32, 3.37, 13.12], [11.71, 3.33, 9.26], [8.72, 8.18, 3.72], [10.48, 6.37, 3.53], [12.65, 5.28, 6.22]], "Se": [[13.98, 2.46, 9.38], [12.27, 5.61, 9.93], [2.18, 0.4, 0.94], [8.16, 5.13, 10.37], [7.84, 10.45, 0.93], [12.04, 1.8, 5.73], [10.2, 13.85, 12.28], [11.96, 1.63, 1.92], [10.24, 7.63, 6.99], [9.23, 13.27, 2.09], [0.98, 13.0, 9.35], [9.49, 4.66, 4.88], [2.0, 10.08, 11.85], [10.78, 2.93, 11.45], [8.78, 5.02, 0.06], [5.9, 7.42, 1.26], [5.37, 3.17, 9.39], [11.78, 12.66, 6.72], [2.48, 4.39, 6.81], [7.75, 8.9, 10.06], [8.14, 2.43, 2.78], [4.35, 1.65, 3.39], [13.99, 0.49, 12.65], [5.3, 4.58, 12.69], [6.05, 4.73, 6.44], [4.13, 10.62, 0.79], [4.46, 13.76, 8.71], [6.81, 7.18, 4.65], [3.71, 10.95, 4.69], [7.59, 2.01, 6.54], [1.64, 4.22, 0.35], [0.43, 11.38, 4.87], [3.8, 8.24, 8.37], [11.23, 8.71, 10.69], [5.95, 0.56, 0.25], [12.87, 11.18, 12.32], [13.98, 8.38, 8.34], [0.76, 2.76, 3.57], [1.86, 6.43, 11.25], [12.75, 5.42, 13.12], [5.35, 11.4, 11.9], [3.01, 1.74, 11.55], [6.28, 13.03, 5.17], [0.02, 7.19, 2.05], [11.0, 10.57, 3.83], [8.66, 10.72, 7.06], [2.19, 0.56, 6.04], [3.84, 5.29, 3.35], [10.07, 0.48, 8.77], [1.56, 7.94, 5.16]]}}, "density": {"method": "The volume that VASP's r²SCAN+rVV10 gave after the learned potential's quench.", "known_error": "It was about 4% under the measured density in 32 chalcogenide glasses and films.", "g_per_cm3": 4.51}, "thermal_conductivity": {"method": "Calculated by the harmonic theory of Allen and Feldman, in r²SCAN+rVV10 without spin, by our plane-wave PAW DFT code. That relaxed the cell's atoms again at its volume, to 0.003 eV/Å, and found its force constants by perturbation theory, at 300 eV and Γ. They were interpolated to 4×4×4 wavevectors, with the long-ranged forces of the Born charges. A mode's diffusivity sums its couplings to the others by the heat flux, and we gave that sum's delta function a Gaussian's standard deviation of 0.41 meV, which is four spacings of the lower half of the modes. The modes have Bose–Einstein statistics, and the structure is frozen at every temperature. Anharmonicity, the long free paths of sound waves, any electrons' heat and a film's interfaces are left out.", "known_error": "It usually reads low, and it failed its check on changes. For about 35 chalcogenide glasses and films at room temperature, it gave a median of about 0.75 of the measured value, and 0.6 to 1.15 for eight in ten. Most bulk selenides read about 0.7, as did Ge₂Sb₂Te₅, the best-measured film, while one laboratory's films and two Te-rich glasses mostly read high. It followed the changes among bulk Ge–Ga–Se glasses, but among like tellurides it did worse than assuming none. Other temperatures are unchecked, and many such glasses soften or crystallise below 600 K.", "at_300_k_w_per_m_k": 0.152, "along_x_y_and_z_at_300_k_w_per_m_k": [0.145, 0.159, 0.153], "by_temperature_w_per_m_k": {"100 K": 0.136, "150 K": 0.145, "200 K": 0.149, "250 K": 0.151, "300 K": 0.152, "400 K": 0.153, "500 K": 0.154, "600 K": 0.154}}, "dielectric_response": {"method": "Perturbation theory in r²SCAN+rVV10 by our DFT code, on one shifted k-point, with the ions' part from the harmonic modes at Γ. One soft mode can dominate that part in a cell.", "known_error": "These weren't checked against measurements, and defect levels in a quenched cell's gap can inflate them. In 99 chalcogenide cells the electronic constant was a median 6% above that of a method in VASP, and the static one 9%. In this cell, the program warned that the k-points may be too few for this response.", "electronic_dielectric_constant": 9.24, "static_dielectric_constant": 14.6, "mean_born_charges_e": {"As": 1.22, "Se": -1.17}}, "run_times": ["r²SCAN+rVV10 relaxation, perturbation theory with a field and Allen–Feldman sums in our DFT code (98 atoms): 1,302 s on 16 vCPUs (AMD EPYC)."]}